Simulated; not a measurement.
{"formula": "MgNi2Pd8", "space_group": "P-1", "property": "plasma frequency and Fermi velocity", "method": {"name": "r²SCAN", "program": "The DFT code and BoltzTraP2 26.3.1", "known_error": "In our tests on 28 metals, its plasma frequencies missed the measured ones by 13% in the median and were mostly too high, most of all in the magnets Fe and FeSn, at 1.7 and 2.6 times the measured."}, "notes": ["BoltzTraP2 interpolated the bands from 14822 irreducible k-points. The sums over the Fermi surface are at 300 K, without spin–orbit coupling. The plasma frequency is Drude's, unscreened. All electrons are taken to have one mean free path λ, which isn't calculated. Correlations that make electrons heavier are left out.", "These are the figures of the magnetic order that is given, and can change much with that order.", "The remaining notes are on the crystal's structure and ground state.", "r²SCAN can give a metal moments that are too large, or that the real one lacks, and can choose the wrong order."], "structure": {"cell": {"a": 4.745, "b": 4.749, "c": 7.211, "alpha": 82.4, "beta": 88.93, "gamma": 80.09}, "sites": [["Mg", "1a", 0, 0, 0], ["Ni", "2i", 0.2791, 0.3615, 0.5487], ["Pd", "2i", 0.0841, 0.4409, 0.1949], ["Pd", "2i", 0.1821, 0.8807, 0.3744], ["Pd", "2i", 0.3735, 0.8324, 0.7223], ["Pd", "2i", 0.4535, 0.2806, 0.9065]], "relaxed_in": "r²SCAN", "starting_structure": "a calculated one from the Alexandria database"}, "values": {"plasma_frequency_eV": 3.99, "rms_fermi_velocity_1e5_m_per_s": 3.62, "resistivity_times_mean_free_path_1e-16_ohm_m2": 14.1, "lowest_plasma_frequency_eV": 3.9, "highest_plasma_frequency_eV": 4.07, "resistivity_times_mean_free_path_along_best_axis_1e-16_ohm_m2": 13.4, "resistivity_times_mean_free_path_along_worst_axis_1e-16_ohm_m2": 15.0, "spin_polarisation_of_current_percent": 50}, "ground_state": {"method": "r²SCAN", "program": "dft", "energy_above_hull_meV_per_atom": 39, "magnetic_order": "ferromagnetic"}, "notes_on_the_results": {"notes": ["The plasma frequency is 4.07 eV at 8° from [1−1−1], 3.99 at 14° from [1−11] and 3.90 at 14° from [110], with a root mean square of 3.99.", "The resistivity times λ is 13.4 × 10⁻¹⁶ Ω m² at 29° from [1−1−1], 14.1 at 10° from [111] and 15.0 at 15° from [01−1], with a harmonic mean of 14.1.", "The mean plasma frequency is 3.46 eV for the majority spin and 1.99 eV for the minority spin, which add in squares. In these sums the two spins have 0.17 and 0.50 states per eV and atom, with root-mean-square velocities of 6.25 and 2.08 × 10⁵ m/s. With one relaxation time, the current's spin polarisation is 50%, in favour of the majority spin."]}, "run_times": {"this_property": ["r²SCAN single point with band energies, 64 runs (11 atoms, 616 k-points, spin-polarised): from 46 s (bands at 390 k-points) to 3.4 min (bands at 378 k-points) on 16 vCPUs, summing to 2.1 h.", "BoltzTraP2, band interpolation and Boltzmann transport, 3 runs (11 atoms): from 15 s (17 bands, 242 irreducible k-points) to 27 s (18 bands, 1,806 irreducible k-points) on 4 vCPUs (Intel Xeon), summing to 60 s.", "BoltzTraP2, band interpolation and Boltzmann transport, 2 runs (11 atoms, 18 bands): 1.9 min (5,294 irreducible k-points) and 18 min (14,822 irreducible k-points) on 32 vCPUs (AMD EPYC).", "Together these used 44 vCPU-hours."]}}